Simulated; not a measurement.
{"formula": "Sc8MnZn2", "space_group": "C2/m", "property": "relaxed structure and formation energy", "method": {"name": "r²SCAN", "program": "dft", "known_error": "On magnetic metals in our tests, it missed measured formation enthalpies by 0.08 eV per atom and volumes by 2% on average. Its competing phases and elements may have used any of our builds. Put on one zero, their energies agreed within 0.13 meV per atom in nine of ten, but about one magnetic run in fifty ended in another state."}, "notes": ["A learned potential took the relaxation's first steps, and DFT finished it. No distortion of lower symmetry was looked for, except any that an order of spins or orbitals brings, so the crystal may be unstable against one.", "The hull is built from a list of measured and predicted phases of these elements, in the same method. Most of those were relaxed by a learned potential and then loosely by DFT, which in a few left the potential's cell as it was.", "In our tests the cohesive energies of 22 transition metals missed by 0.4 eV per atom on average, and a compound carries its elements' errors in proportion.", "The states at the Fermi level are averaged over about 0.1 eV.", "A label such as Sc1 counts that element's sites, in the structure's order.", "The formation energy is relative to hcp Sc (ferromagnetic in r²SCAN, unlike the real metal; the moments lower that metal by about 40 meV per Sc atom), antiferromagnetic δ-Mn (lower in r²SCAN than its usual form) and hcp Zn.", "Our list of phases has no other structure of this formula, so none was compared.", "r²SCAN can give a metal moments that are too large, or that the real one lacks, and can choose the wrong order."], "values": {"formation_energy_eV_per_atom": -0.119, "energy_above_hull_meV_per_atom": 61, "cohesive_energy_eV_per_atom": 3.61, "band_gap_eV": 0.0, "states_at_fermi_level_per_eV_per_atom": 0.64, "unenhanced_sommerfeld_coefficient_mJ_per_K2_per_mol_of_atoms": 1.51, "density_g_per_cm3": 3.84, "volume_Å3_per_atom": 21.43, "magnetic_order": "antiferromagnetic", "kind_of_order_is_decided_in_this_method": true, "net_moment_μB_per_formula_unit": 0.0, "dimensions_of_bonding": 3, "is_polar": false, "nearest_neighbours_Å": {"Sc–Zn": 2.66, "Sc–Mn": 2.77}, "neighbours": {"Sc1": "1 Mn at 2.81 Å, 2 Zn at 2.96 Å and 9 Sc at 3.09 to 3.61 Å", "Sc2": "3 Zn (1 at 2.66 and 2 at 3.03 Å), 1 Mn at 2.77 Å and 8 Sc at 3.09 to 3.51 Å", "Sc3": "3 Zn (1 at 2.69 and 2 at 3.15 Å) and 10 Sc at 3.15 to 3.65 Å", "Sc4": "1 Zn at 2.74 Å, 2 Mn at 2.92 Å and 10 Sc at 3.11 to 3.61 Å", "Mn": "8 Sc (2 at 2.77, 2 at 2.81 and 4 at 2.92 Å) [cube]", "Zn": "9 Sc at 2.66 to 3.15 Å"}, "lowest_mixture_of_other_formulas": [{"formula": "Sc2Zn", "space_group": "Pnma", "share_of_atoms": 0.545, "formation_energy_eV_per_atom": -0.295, "structure_is_from": "OQMD"}, {"formula": "Sc", "share_of_atoms": 0.318}, {"formula": "ScMn2", "space_group": "Fd-3m", "share_of_atoms": 0.136, "formation_energy_eV_per_atom": -0.138, "structure_is_by_analogy": true}], "energy_above_that_mixture_meV_per_atom": 61}, "structure": {"cell": {"a": 16.041, "b": 4.83, "c": 6.49, "beta": 110.33}, "sites": [["Sc", "4i", 0.0934, 0, 0.4545], ["Sc", "4i", 0.1666, 0, 0.9629], ["Sc", "4i", 0.3097, 0, 0.7103], ["Sc", "4i", 0.4754, 0, 0.2239], ["Mn", "2a", 0, 0, 0], ["Zn", "4i", 0.3182, 0, 0.3038]], "relaxed_in": "r²SCAN", "before_relaxation": {"source": "a calculated one from the Alexandria database", "space_group": "C2/m", "cell": {"a": 15.876, "b": 4.857, "c": 6.298, "beta": 109.81}, "sites": [["Sc", "4i", 0.0933, 0, 0.427], ["Sc", "4i", 0.1574, 0, 0.9571], ["Sc", "4i", 0.3058, 0, 0.7115], ["Sc", "4i", 0.4768, 0, 0.2066], ["Mn", "2a", 0, 0, 0], ["Zn", "4i", 0.3179, 0, 0.2963]]}}, "run_times": {"relaxation_and_ground_state": ["The learned potential PET-OMat, first guess at the structure, which DFT may not use (11 atoms): 10 s on 4 vCPUs (AMD EPYC).", "r²SCAN single point, 2 runs (11 atoms): 25 s (200 k-points, light settings) and 62 s (48 k-points, spin-polarised) on 4 vCPUs.", "r²SCAN single point, 18 runs: from 13 s (11 atoms, 400 k-points) to 73 s (22 atoms, 120 k-points, spin-polarised, light settings) on 16 vCPUs, summing to 10 min.", "r²SCAN relaxation, 3 runs (6 steps): from 19 s (11 atoms, 200 k-points) to 83 s (11 atoms, 144 k-points, spin-polarised) on 16 vCPUs, summing to 2.6 min.", "r²SCAN single point with band energies (22 atoms, 216 k-points, bands at 250 k-points, spin-polarised): 2.4 min on 16 vCPUs (AMD EPYC).", "Together these used 4.2 vCPU-hours."]}}